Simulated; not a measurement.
{"formula": "ScAuSb2", "space_group": "Cm", "property": "Mössbauer parameters", "of": {"nucleus": "121Sb"}, "method": {"name": "r²SCAN", "program": "dft", "known_error": "In our tests its isomer shifts missed 16 measured ones by 0.5 mm/s on average, and its quadrupole couplings missed 83 measured ones of various elements, three of them Sb's, by 10% in the median."}, "notes": ["The parameters are for atoms at rest. Velocities are for the γ ray of 37.13 keV. The coupling is eQVzz, for the ground level's tabulated quadrupole moment Q of −543 mb (Stone, IAEA, INDC(NDS)-0833, 2021). A site's number counts its element's sites in the structure's order.", "The isomer shift is against InSb, from the density at the nucleus by a straight line that is fitted to the measured shifts of 16 sites. In our tests that line put InSb itself at +0.47 mm/s, and not at zero. How well it ranks similar crystals hasn't been tested.", "Spin–orbit coupling is left out, which can move the gradients at and beside Au and Sb. In our tests it moved some heavy elements' by next to nothing, and Bi's in Bi₂Se₃ by over half."], "structure": {"cell": {"a": 10.929, "b": 3.931, "c": 4.31, "beta": 96.47}, "sites": [["Sc", "2a", 0, 0, 0], ["Au", "2a", 0.1891, 0, 0.5341], ["Sb", "2a", 0.4447, 0, 0.4826], ["Sb", "2a", 0.7234, 0, 0.0349]], "relaxed_in": "r²SCAN", "starting_structure": "a calculated one from the Alexandria database"}, "values": {"sites": {"Sb1": {"isomer_shift_mm_per_s": -0.99, "quadrupole_coupling_mm_per_s": -20.57, "Vzz_1e21_V_per_m2": 46.9, "asymmetry": 0.41, "Vzz_axis": "at 15° to its shortest bond (to Au)"}, "Sb2": {"isomer_shift_mm_per_s": -1.47, "quadrupole_coupling_mm_per_s": 14.86, "Vzz_1e21_V_per_m2": -33.9, "asymmetry": 0.43, "Vzz_axis": "towards a neighbouring Sc"}}, "mean_isomer_shift_mm_per_s": -1.23}, "ground_state": {"method": "r²SCAN", "program": "dft", "energy_above_hull_meV_per_atom": 98, "magnetic_order": "none"}, "notes_on_the_results": {"notes": ["By Löwdin's projections, Sb1's valence shell holds 1.72 s and 3.64 p electrons, of which the p orbital along the axis of Vzz holds 0.96 electrons, and the two across it 1.34 each on average; Sb2's valence shell holds 1.78 s and 3.55 p electrons, of which the p orbital along the axis of Vzz holds 1.35 electrons, and the two across it 1.10 each on average. These counts move charge from anions to cations, so they compare only between sites with like neighbours, and to about 0.03 electron. In our tests such counts followed large changes of a gradient, but not always those of about 10%. In a few test crystals an s electron was worth about −19 mm/s of shift, and a p electron +1."]}, "run_times": {"this_property": ["r²SCAN single point with electric field gradients, 2 runs (4 atoms): 31 s (4,680 k-points) and 70 s (11,520 k-points) on 16 vCPUs (AMD EPYC).", "r²SCAN single point (4 atoms, 2,376 k-points): 28 s on 16 vCPUs (Intel Xeon).", "Together these used 34 vCPU-minutes."]}}